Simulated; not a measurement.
{"formula": "SrIrCu2", "space_group": "R-3m", "property": "electric field gradients and quadrupole couplings", "method": {"name": "r²SCAN", "program": "dft", "known_error": "These runs use's own PAW data, which differ from the ground state's."}, "notes": ["The gradients are for atoms at rest. Vzz is the tensor's principal value of largest size. A coupling is the size of eQVzz/h, for the isotope's tabulated quadrupole moment Q (Stone, IAEA, INDC(NDS)-0833, 2021).", "Spin–orbit coupling is left out, which can move the gradients at and beside Ir. In our tests it moved some heavy elements' by next to nothing, and Bi's in Bi₂Se₃ by over half."], "caution": "Some of these results are doubtful; see the notes after them.", "values": {"sites": {"Sr": {"Vzz_1e21_V_per_m2": -8.66, "asymmetry": 0.0, "isotope": "87Sr", "quadrupole_coupling_size_MHz": 63.9, "highest_NQR_line_MHz": 10.6}, "Ir": {"Vzz_1e21_V_per_m2": 14.5, "asymmetry": 0.0, "Vzz_axis": "along c", "isotope": "191Ir", "quadrupole_coupling_size_MHz": 286, "highest_NQR_line_MHz": 143}, "Cu": {"Vzz_1e21_V_per_m2": 3.72, "asymmetry": 0.0, "isotope": "63Cu", "quadrupole_coupling_size_MHz": 19.8, "highest_NQR_line_MHz": 9.89}}}, "structure": {"cell": {"a": 4.251, "c": 15.318}, "sites": [["Sr", "3a", 0, 0, 0], ["Ir", "3b", 0, 0, 0.5], ["Cu", "6c", 0, 0, 0.1896]], "relaxed_in": "r²SCAN", "starting_structure": "a calculated one from the Alexandria database"}, "ground_state": {"method": "r²SCAN", "program": "dft", "energy_above_hull_meV_per_atom": 78, "magnetic_order": "none"}, "notes_on_the_results": {"notes": ["By Löwdin's projections in the DFT code, Ir's d orbitals hold 8.37 electrons, and dxy + dx²−y² − (dxz + dyz)/2 − dz² is −0.29, with z along the axis of Vzz. These counts move charge from anions to cations, so they compare only between sites with like neighbours, and to about 0.03 electron. A positive imbalance makes Vzz more positive, but uneven p orbitals, which aren't counted, often outweigh it.", "The gradient at Ir is less sure than the known error says.", "At Sr and Cu, a coarser mesh of k-points may change the gradient by up to a quarter, or by 0.04 × 10²¹ V/m² where it is small."]}, "run_times": {"this_property": ["r²SCAN single point with electric field gradients (4 atoms, 16,000 k-points): 2.0 min on 4 vCPUs (Intel Xeon).", "r²SCAN single point with electric field gradients on a coarser k-mesh as a check (4 atoms, 5,292 k-points): 61 s on 4 vCPUs (Intel Xeon).", "r²SCAN single point (4 atoms, 3,125 k-points): 39 s on 4 vCPUs (Intel Xeon).", "Together these used 15 vCPU-minutes."]}}